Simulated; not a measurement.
{"formula": "RbBiTe2", "space_group": "R-3m", "property": "refractive index and optical absorption", "method": {"name": "r²SCAN+rVV10 by independent particles, moved to HSE06's gap, without excitons, local fields, phonons or spin–orbit coupling", "program": "dft", "known_error": "In our test on PbTe, whose gap spin–orbit coupling nearly closes, this method falsely made it a solar cell of 28% efficiency."}, "notes": ["If p, d or f levels of Bi and Te form a band edge, spin–orbit coupling mixes them, which can shrink the spread between polarisations.", "The onsets share the error of HSE06's gap. In our tests on 56 compounds of Tl, Pb or Bi, HSE06 without spin–orbit coupling missed the measured gap by 0.5 eV on average, and was usually too wide.", "Coordinates of k are in the reciprocal axes of the conventional cell.", "The remaining notes are on the crystal's structure and ground state.", "Without spin–orbit coupling, the gap in r²SCAN+rVV10 of a compound of Pb, Bi or Po can be far wider than the real one, as it is in PbTe and Bi₂Te₃.", "With spin–orbit coupling a gap in r²SCAN+rVV10 is usually too narrow, so it needn't be nearer the real one than the gap without."], "caution": "Some of these results are doubtful; see the notes after them.", "structure": {"cell": {"a": 4.558, "c": 25.507}, "sites": [["Rb", "3a", 0, 0, 0], ["Bi", "3b", 0, 0, 0.5], ["Te", "6c", 0, 0, 0.2352]], "relaxed_in": "r²SCAN+rVV10", "starting_structure": "a calculated one, made by putting other elements into a structure from the Materials Project or the Crystallography Open Database and relaxing it with the learned potential PET-OMat"}, "values": {"refractive_index_at_long_wavelengths": 3.28, "electronic_permittivity": 10.7, "refractive_index_at_589_nm": 4.65, "refractive_index_at_589_nm_by_polarisation": {"across c": 5.07, "along c": 3.7}, "birefringence_at_long_wavelengths": 0.422, "birefringence_at_589_nm": 1.362, "abbe_number": null, "onset_of_direct_absorption_at_1_per_μm_eV": 1.87, "onset_above_band_gap_eV": 0.26, "onset_of_direct_absorption_at_10_per_μm_eV": 2.12, "direct_absorption_at_589_nm_per_μm": 9.1, "efficiency_of_an_ideal_solar_cell_0.5_μm_thick_by_direct_absorption_percent": 21.0}, "ground_state": {"method": "r²SCAN+rVV10", "program": "dft", "energy_above_hull_meV_per_atom": 0, "magnetic_order": "none"}, "notes_on_the_results": {"notes": ["Spin–orbit coupling takes much of HSE06's gap, so this spectrum, which lacks it, may be far from the real one.", "Every transition is moved up by 0.24 eV, which makes the least direct gap 1.86 eV, as in HSE06. The band gap in HSE06 is 1.60 eV, and without phonons nothing is absorbed between the two.", "The transition across r²SCAN+rVV10's least direct gap, at the zone-boundary point k = (0, 0, 1.5), is allowed: its Kane energy 2|p|²/m is 8.99 eV, as a mean over polarisations (13 across c and 0.00 along c). That is summed over the 2 transitions within about 0.03 eV of the lowest.", "Some polarisation reaches 1 per μm at 1.86 eV, and at 2.08 eV all of them do, a spread of 0.22 eV. By axis, it is first reached at 1.86 eV across c and 2.08 eV along c.", "Up to 9 eV, the mean ε₂, smoothed by 0.1 eV, has peaks of 21 at 3.0 eV and 2.9 at 7.9 eV.", "Light of 589 nm lies above the direct gap, so the index there is the real part of a complex one, which we haven't tested and which can change fast with the wavelength. The mean index rises by 0.4636 from 656 to 486 nm, for an Abbe number of 7.9, which doesn't count, since the crystal absorbs at or near those wavelengths.", "Sunlight (AM1.5G) offers 25.3 mA/cm² above the band gap of 1.60 eV, of which a film 500 nm thick on a mirror, with no reflection at its front, absorbs 17.6 by direct transitions. With only the radiative loss of a perfect absorber with that gap, a film's efficiency would be 21.0%.", "Spin–orbit coupling, which is left out, narrows the least direct gap by 0.93 eV, and may move the onsets by as much. The absorption at 589 nm could then be much stronger. A solar cell's efficiency could be far from this one."]}, "run_times": {"this_property": ["HSE06 single point with band energies (4 atoms, 108 k-points, bands at 3 k-points): 12 s on 16 vCPUs (AMD EPYC).", "r²SCAN+rVV10 single point with independent-particle optics (4 atoms, 108 k-points, 55 bands, k·p interpolation between the k-points): 18 s on 4 vCPUs (Intel Xeon).", "r²SCAN+rVV10 single point with independent-particle optics (4 atoms, 108 k-points, 1 k-point for the optics, 10 empty bands): 11 s on 4 vCPUs (Intel Xeon).", "Together these used 5.1 vCPU-minutes."]}}